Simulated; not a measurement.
{"formula": "Y2Pd2Cu15", "space_group": "R-3m", "property": "vacancy", "of": {"defect": "Cu vacancy", "site": ["Cu", "18f", 0.2959, 0, 0], "charge": 0}, "method": {"name": "r²SCAN supercell, relaxed in a fixed cell", "program": "dft", "known_error": "In 25 pure metals the vacancy's energy was 0.3 eV from the measured one on average and up to 1.1 eV off; no alloy or metallic compound was checked, and of magnetic compounds only two oxides, whose O vacancies were 0.3 and 0.9 eV too high."}, "notes": ["It is in a supercell of 76 atoms that repeats every 10.7 Å.", "An element's sites are numbered in the order in which the structure lists them."], "caution": "Some of these results are doubtful; see the notes after them.", "structure": {"cell": {"a": 8.567, "c": 12.295}, "sites": [["Y", "6c", 0, 0, 0.3388], ["Pd", "6c", 0, 0, 0.1065], ["Cu", "9d", 0.5, 0, 0.5], ["Cu", "18f", 0.2959, 0, 0], ["Cu", "18h", 0.1647, 0.8353, 0.4863]], "relaxed_in": "r²SCAN", "starting_structure": "a calculated one from the Alexandria database"}, "values": {"formation_energy_with_its_atom_put_in_its_element_eV": 0.94, "the_same_with_no_atom_moved_eV": 1.01, "element_as": "fcc Cu (space group Fm-3m)", "change_of_net_moment_muB": 0.0}, "ground_state": {"method": "r²SCAN", "program": "dft", "energy_above_hull_meV_per_atom": 31, "magnetic_order": "none"}, "notes_on_the_results": {"notes": ["Of the sites that DFT relaxed, the cheapest is Cu2.", "Relaxing moves the nearest atoms: 8 Cu by between 0.08 Å inwards and 0.06 Å outwards; 2 Pd by 0.01 Å outwards.", "A learned potential (PET-OMat) gave DFT its first guesses, and found no other low minimum by pushing the atoms around this vacancy. Also relaxed: Cu1, 0.08 eV higher (its largest move is Pd's 0.13 Å); Cu3, 0.32 eV higher (its largest move is Pd's 0.06 Å). Part of that comparison is only on the relaxation's coarser k-points.", "The crystal lies above a mixture that has elemental Cu, so Cu's chemical potential in it may be above the element's, which would raise the energy by as much."]}, "run_times": {"this_property": ["The learned potential PET-OMat, relaxations of a supercell with a vacancy (75 atoms, 3 defect positions): 33 s on 16 vCPUs (Intel Xeon).", "r²SCAN relaxation in a fixed cell, 4 runs (3×3×3 k-mesh): from 46 s (75 atoms, 3 steps) to 2.7 min (75 atoms, 4 steps) on 16 vCPUs, summing to 6.8 min.", "r²SCAN single point, 12 runs: from 45 s (19 atoms, 700 k-points) to 10 min (75 atoms, 175 k-points) on 16 vCPUs, summing to 43 min.", "r²SCAN single point (19 atoms, 108 k-points): 25 s on 4 vCPUs (Intel Xeon).", "Together these used 14 vCPU-hours.", "Its runs, timed or not, include those on the perfect crystal, but not any shared ones behind its element's energy."]}}